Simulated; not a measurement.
{"formula": "SrCoN", "space_group": "P4_2/mmc", "property": "orbital make-up of the electronic states", "method": {"name": "r²SCAN, with Löwdin's projections of the states", "program": "our DFT code", "known_error": "In our tests on 61 crystals, our DFT code and VASP agreed within 0.05 eV on a centre and 1 point on a share nine times in ten, but another choice of orbitals often changes a share by 10 to 60% of itself, and typically moves a centre by 0.1 eV, or by 0.3 for an early metal's d and 0.7 for a metal's p."}, "notes": ["Our DFT code projects the states on free atoms' orbitals, made orthogonal by Löwdin's method, and our own script averages over energy, so counts and shares are approximate.", "A shell's centre is the mean energy of the middle 80% of its filled states, over all its element's atoms, and its marks are the means around their 10% and 90% points. Its count includes its share of the bonds, so a formally empty shell has one too.", "What a shell has below the lowest energy that is counted, as in the 2s bands of N, O and F, is left out, so its count can be short.", "Energies are from the Fermi level, and states are counted down to −12 eV. A shell may have gaps between its marks, so its centre is a mean and needn't be a level. Weight in a distant band can pull a mark far out, and the centre too.", "Densities of states are of both spins, and are converged to about 5%, except beside narrow peaks and in dips. Those at the Fermi level are averaged over about 0.1 eV, so beside a steep edge they take in its tail.", "The rest of the states lies in shells that aren't named, such as most elements' outer s, or in no orbital, as between the atoms. Most metals' empty p shells aren't projected on, so their neighbours' counts and shares take in part of that weight.", "The empty d shell of Sr is projected on for the shares, and not for the counts.", "The d shell of Sr is wide enough to take in part of the neighbours' states, so its weight at the Fermi level can be too high.", "The remaining notes are on the crystal's structure and ground state.", "r²SCAN can give a metal moments that are too large, or that the real one lacks, and can choose the wrong order."], "caution": "Some of these results are doubtful; see the notes after them.", "structure": {"cell": {"a": 3.611, "c": 7.771}, "sites": [["Sr", "2e", 0, 0, 0.25], ["Co", "2b", 0.5, 0.5, 0], ["N", "2c", 0, 0.5, 0]], "relaxed_in": "r²SCAN", "starting_structure": "a calculated one, made by putting other elements into a structure from the Materials Project or the Crystallography Open Database and relaxing it with the learned potential PET-OMat"}, "values": {"filled_shells": {"Co 3d": {"electrons_per_atom": 7.7, "centre_eV": -1.84, "lower_mark_eV": -4.5, "upper_mark_eV": -0.3}, "N 2p": {"electrons_per_atom": 4.5, "centre_eV": -3.55, "lower_mark_eV": -5.6, "upper_mark_eV": -1.5}}, "states_at_the_fermi_level_per_eV_per_atom": 0.057, "mean_states_per_eV_per_atom_in_ranges_from_the_fermi_level": {"−1.5 to 0 eV": 0.87, "−0.3 to 0 eV": 0.83, "0 to 0.3 eV": 0.022, "0 to 1.5 eV": 0.29}, "shares_at_the_fermi_level_percent": {"Co 3d": 90, "Sr 4d": 5, "N 2p": 3, "the rest": 3}, "states_at_the_fermi_level_per_eV_per_atom_of_its_element": {"Sr 4d": 0.008, "Co 3d": 0.15, "N 2p": 0.004}}, "ground_state": {"method": "r²SCAN", "program": "our DFT code", "energy_above_hull_meV_per_atom": 10, "magnetic_order": "antiferromagnetic"}, "notes_on_the_results": {"notes": ["Averaged over about 0.1 eV, the curve that gives the ranges' means has 0.323 at its own Fermi level, so the figures at the Fermi level depend much on how the states are smeared and sampled.", "Within 1.5 eV of the Fermi level the density of states, per eV and atom and averaged over about 0.1 eV, is highest (2.00) at −0.45 eV. It stays above half of that from −0.53 to −0.33 eV. Within 1.5 eV of the Fermi level it is lowest (0.022) at +0.15 eV.", "The remaining notes are on the crystal's structure and ground state.", "The crystal lies 10 meV per atom above another structure of this formula, one from our own calculations in space group P4/mmm.", "The ground state's bands, in r²SCAN, touch or overlap only slightly, and that functional can close a real gap."]}, "run_times": {"this_property": ["Our DFT code, r²SCAN single point with density of states, 2 runs (12 atoms, 245 k-points, 1,521-point k-mesh for the density of states, spin-polarised): 18 to 22 s each on 16 vCPUs (AMD EPYC).", "Of these, the runs added for the analysis of the shells (methods run: r²SCAN) used 5.9 vCPU-minutes.", "Of these, the runs added for the analysis of the Fermi level (methods run: r²SCAN) used 4.8 vCPU-minutes.", "A calculation may also rest on runs that weren't added for it."]}}